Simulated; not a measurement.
{"formula": "VPt2", "space_group": "Immm", "property": "electron–phonon coupling and superconductivity", "method": {"name": "An attempt at harmonic phonons and their coupling to the electrons by linear response in r²SCAN, without spin–orbit coupling, and then at the isotropic Eliashberg equations, with an assumed μ* of 0.13, the conventional value (arXiv:cond-mat/9604124), which we take at the phonons' root mean square energy", "program": "dft", "known_error": "In our tests on 39 superconductors it gave 0.3 to 5.5 times the measured transition temperature, and typically 1.3 times, on 20 its λ was typically 1.5 times the value inferred from experiment, and a few metals that hardly superconduct, or don't, got transitions of up to 12 K."}, "notes": ["Spin–orbit coupling is left out, which may matter with Pt.", "In our test, V and two compounds of Ni got three to five times their measured transitions, and other crystals that are rich in V, Cr or Ni may too."], "caution": "Some of these results are doubtful; see the notes after them.", "structure": {"cell": {"a": 2.73, "b": 3.823, "c": 8.363}, "sites": [["V", "2a", 0, 0, 0], ["Pt", "4i", 0, 0, 0.3383]], "relaxed_in": "r²SCAN", "starting_structure": "a measured one from the Crystallography Open Database"}, "values": {"electron_phonon_coupling_lambda": null, "superconducting_temperature_K": null}, "ground_state": {"method": "r²SCAN", "program": "dft", "energy_above_hull_meV_per_atom": 0, "magnetic_order": "antiferromagnetic"}, "notes_on_the_results": {"notes": ["No value is given. The ground state has moments, which a run in PBEsol didn't keep, and this calculation is of the crystal without them.", "The run's numbers follow all the same. They may be far off.", "The DFT code relaxed the crystal again in r²SCAN, where its volume is 1.0% smaller. Linear response gave its harmonic phonons and their coupling to the electrons, on a mesh that stands for a supercell 11 Å wide. The electrons' smearing of 0.4 eV, with which the phonons were calculated, can hide a weak charge-density wave. For the sums over the Fermi surface, the phonons and their coupling were interpolated onto a much denser mesh.", "Coupling: λ = 0.42, with 0.66 states per eV per atom at r²SCAN's Fermi level. The phonons that couple have a logarithmic mean of 17.5 meV and a root mean square of 20.2 meV, so λ⟨ω²⟩ = 172 meV². That product goes inversely as the mass of the atoms that move, so it weighs light atoms most, and compares the strength of scattering only between crystals of like masses. The highest phonon is 35.5 meV.", "Phonons under 20.3 meV give half of λ. By wavevector, the 37% of the zone that couples most strongly gives half. The three lowest of the 9 branches give 34%. By the atoms that move, V gives 0.16 and Pt gives 0.26.", "Transition: the isotropic Eliashberg equations give 0.47 K with an assumed repulsion of μ* = 0.13 at the phonons' root mean square energy, 1.0 K with 0.10 and 0.17 K with 0.16. McMillan's formula gives 0.54 K, and Allen and Dynes's 0.55 K.", "The anisotropic equations, which let the gap vary over the Fermi surface as it can in a clean crystal, and follow the density of states away from the Fermi level, give 0.76 K. At a quarter of that temperature, the middle 90% of the states at the Fermi level have gaps of 0.058 to 0.162 meV, a spread of 107% of their mean. With a transition under 1 K, that spread is unsure, and isn't among the values.", "The coupling makes the electrons 1 + λ = 1.42 times as heavy, and with that their heat capacity over the temperature is γ = 6.62 mJ/(mol K²) per formula unit. The bands alone give a plasma energy of E = 5.8 eV and a Fermi speed of v = 0.53 × 10⁶ m/s, in the mean over directions. Without defects, the London penetration depth is then ħc√(1 + λ)/E = 41 nm. Mitrović's fit gives a superconducting gap of Δ = 0.0709 meV for the isotropic transition, and so a coherence length of ħv/(πΔ(1 + λ)) = 1100 nm.", "With an eighth of the points on the mesh for the Fermi surface, λ comes out within 1%, and the transition within 0.1 K. The full mesh's density of states is within 3% of the converged one. The phonons' own mesh wasn't refined. At q = (0, 0.5, 0.5) and q = (0.5, 0.5, 0) in the reciprocal axes of the cell that is given, where a distortion would double the primitive cell, the phonons are merely interpolated, so an instability there could be missed.", "The remaining notes are on the crystal's structure and ground state.", "Only some starts reach its moments, and DFT often gives such a metal moments that the real one lacks, so this one's may not be real."]}, "run_times": {"this_property": ["r²SCAN single point (3 atoms, 192 k-points): 4 s on 4 vCPUs (AMD EPYC).", "r²SCAN relaxation (3 atoms, 960 k-points, 6 steps): 12 s on 4 vCPUs (AMD EPYC).", "r²SCAN relaxation (3 atoms, 4,608 k-points, 5 steps): 17 s on 16 vCPUs (AMD EPYC).", "r²SCAN DFPT electron–phonon coupling with its ground state, Boltzmann resistivity and Eliashberg equations (3 atoms, 972 k-points, 36-point q-mesh, 18,432-point fine k- and q-mesh): 26 min on 60 vCPUs (AMD EPYC).", "Together these used 26 vCPU-hours."]}}